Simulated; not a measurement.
{"formula": "Mn15O28", "space_group": "P-1", "property": "relaxed structure and formation energy", "method": {"name": "r²SCAN+U (U = 1.7 eV on Mn)", "program": "dft", "known_error": "On oxides and halides with a U in our tests, it missed measured formation enthalpies by 0.03 eV per atom and volumes by 1% on average. Its competing phases and elements may have used any of our builds. Put on one zero, their energies agreed within 0.13 meV per atom in nine of ten, but about one magnetic run in fifty ended in another state."}, "notes": ["A learned potential took the relaxation's first steps, and DFT finished it. No distortion of lower symmetry was looked for, except any that an order of spins or orbitals brings, so the crystal may be unstable against one.", "The hull is built from a list of measured and predicted phases of these elements, in the same method. Most of those were relaxed by a learned potential and then loosely by DFT, which in a few left the potential's cell as it was.", "The energies of the metals with a U, and of O₂, F₂ and Cl₂, each have a shift that is fitted to measured formation enthalpies.", "A label such as Mn1 counts that element's sites, in the structure's order.", "The formation energy is relative to Mn's fitted energy and O₂'s fitted energy.", "Our list of phases has no other structure of this formula, so none was compared.", "In our tests on oxides, the gap in r²SCAN with a U missed measured ones by 0.5 eV on average, and was about as often too wide as too narrow.", "r²SCAN+U can choose the wrong magnetic order, or give one to a crystal that really has none."], "caution": "Some of these results are doubtful; see the notes after them.", "values": {"formation_energy_eV_per_atom": -1.813, "energy_above_hull_meV_per_atom": 65, "band_gap_eV": 0.83, "density_g_per_cm3": 4.28, "volume_Å3_per_atom": 11.47, "magnetic_order": "ferromagnetic", "kind_of_order_is_decided_in_this_method": true, "net_moment_μB_per_formula_unit": 49.0, "dimensions_of_bonding": 3, "is_polar": false, "nearest_neighbours_Å": {"Mn–O": 1.85}, "neighbours": {"Mn1 and Mn5": "6 O at 1.91 to 2.24 Å [MnO₆ octahedron, uneven bonds, angles 79 to 103°]", "Mn2": "6 O (2 at 1.97, 2 at 1.98 and 2 at 2.24 Å) [MnO₆ octahedron, uneven bonds, angles 78 to 102°]", "Mn3, Mn4, Mn6, Mn7, Mn8 and Mn9": "6 O at 1.85 to 1.96 Å [MnO₆ octahedron, angles 80 to 101°]", "O1": "4 Mn at 1.93 to 2.16 Å", "O2, O4, O5, O7, O8, O11, O12, O13 and O14": "3 Mn at 1.85 to 1.95 Å", "O3 and O9": "4 Mn (3 at 1.93 to 1.97 and 1 at 2.24 Å)", "O6": "3 Mn (2 at 1.87 and 1 at 2.13 Å, the nearest two 100° apart)", "O10": "3 Mn (1 at 1.90, 1 at 1.92 and 1 at 1.96 Å)"}, "shortest_distances_of_other_pairs_Å": {"Mn–Mn": 2.84}, "lowest_mixture_of_other_formulas": [{"formula": "MnO2", "space_group": "P4_2/mnm", "share_of_atoms": 0.698, "formation_energy_eV_per_atom": -1.836, "structure_is_from": "the Materials Project"}, {"formula": "Mn5O8", "space_group": "C2/m", "share_of_atoms": 0.302, "formation_energy_eV_per_atom": -1.976, "structure_is_from": "the Materials Project"}], "energy_above_that_mixture_meV_per_atom": 65}, "structure": {"cell": {"a": 7.769, "b": 8.211, "c": 8.754, "alpha": 103.44, "beta": 105.72, "gamma": 104.28}, "sites": [["Mn", "1a", 0, 0, 0], ["Mn", "1c", 0, 0.5, 0], ["Mn", "1f", 0.5, 0, 0.5], ["Mn", "2i", 0.0739, 0.7193, 0.7891], ["Mn", "2i", 0.1433, 0.4295, 0.5671], ["Mn", "2i", 0.2157, 0.1443, 0.351], ["Mn", "2i", 0.2986, 0.8636, 0.1464], ["Mn", "2i", 0.3661, 0.5775, 0.9309], ["Mn", "2i", 0.424, 0.286, 0.7088], ["O", "2i", 0.0365, 0.7484, 1.0048], ["O", "2i", 0.0451, 0.9401, 0.7931], ["O", "2i", 0.0956, 0.4933, 0.8123], ["O", "2i", 0.114, 0.6579, 0.5877], ["O", "2i", 0.1727, 0.2007, 0.5584], ["O", "2i", 0.1857, 0.3597, 0.3338], ["O", "2i", 0.246, 0.9157, 0.3498], ["O", "2i", 0.2619, 0.0792, 0.1443], ["O", "2i", 0.3131, 0.6287, 0.1385], ["O", "2i", 0.339, 0.8025, 0.9365], ["O", "2i", 0.3814, 0.345, 0.9216], ["O", "2i", 0.3998, 0.515, 0.723], ["O", "2i", 0.4488, 0.0579, 0.7053], ["O", "2i", 0.4739, 0.2278, 0.5037]], "relaxed_in": "r²SCAN+U (U = 1.7 eV on Mn)", "before_relaxation": {"source": "a guess, made by putting other elements into another crystal's structure, and relaxing or resizing it with learned potentials", "space_group": "P-1", "cell": {"a": 7.86, "b": 8.405, "c": 8.846, "alpha": 105.6, "beta": 106.67, "gamma": 102.18}, "sites": [["Mn", "1a", 0, 0, 0], ["Mn", "1c", 0, 0.5, 0], ["Mn", "1f", 0.5, 0, 0.5], ["Mn", "2i", 0.0757, 0.7115, 0.784], ["Mn", "2i", 0.1407, 0.4248, 0.5686], ["Mn", "2i", 0.2127, 0.1412, 0.3535], ["Mn", "2i", 0.2914, 0.855, 0.1435], ["Mn", "2i", 0.3643, 0.5719, 0.9266], ["Mn", "2i", 0.4283, 0.2876, 0.71], ["O", "2i", 0.0362, 0.7377, 0.9926], ["O", "2i", 0.0431, 0.9276, 0.7943], ["O", "2i", 0.1005, 0.4848, 0.7838], ["O", "2i", 0.115, 0.649, 0.5777], ["O", "2i", 0.1734, 0.2051, 0.5629], ["O", "2i", 0.1828, 0.367, 0.363], ["O", "2i", 0.2447, 0.9181, 0.3502], ["O", "2i", 0.2549, 0.0684, 0.1465], ["O", "2i", 0.3095, 0.624, 0.1333], ["O", "2i", 0.3334, 0.7918, 0.9339], ["O", "2i", 0.3871, 0.3485, 0.9199], ["O", "2i", 0.3973, 0.5091, 0.7182], ["O", "2i", 0.457, 0.0671, 0.707], ["O", "2i", 0.4692, 0.2216, 0.5029]]}}, "notes_on_the_results": {"notes": ["Through its 6 O, each Mn shares edges with 6 to 7 Mn, and corners with 0 to 6 Mn (Mn–O–Mn 165 to 168°).", "The relaxed crystal is itself among the listed phases, one built by analogy with a form of Co₁₅O₂₈.", "Occupations of the d shells' natural orbitals, out of 1 for each spin, with U = 1.7 eV on Mn: Mn1, majority 0.99 × 3, 0.94, 0.49 and minority 0.26, 0.15, 0.08, 0.07, 0.06; Mn2, majority 0.99 × 3, 0.96, 0.64 and minority 0.19, 0.11, 0.07, 0.05, 0.04; Mn3, majority 0.99 × 3, 0.52 × 2 and minority 0.32, 0.31, 0.11 × 2, 0.10; Mn4, majority 0.99 × 3, 0.52, 0.51 and minority 0.33, 0.31, 0.12 × 2, 0.10. Other sites are left out.", "The electrons with a U may settle in several states, and this is the lowest that a search found in this cell.", "Whether the band gap is direct is left open, since the calculated cell is nearly 14 copies of a smaller one, whose bands it folds together."]}, "run_times": {"relaxation_and_ground_state": ["The learned potential PET-OMat, first guess at the structure, which DFT may not use (43 atoms): 15 s on 4 vCPUs (AMD EPYC).", "r²SCAN+U single point, 62 runs (spin-polarised): from 13 s (43 atoms, 3×3×3 k-mesh) to 3.9 min (43 atoms, 128 k-points) on 16 vCPUs, summing to 59 min.", "r²SCAN+U search for the lowest filling of the orbitals, 2 runs (43 atoms, 8 k-points, spin-polarised, light settings): 14 to 33 s each on 16 vCPUs (AMD EPYC).", "r²SCAN+U relaxation, 4 runs (spin-polarised): from 75 s (43 atoms, 48 k-points, 7 steps) to 3.3 min (43 atoms, 96 k-points, 5 steps) on 16 vCPUs, summing to 9.8 min.", "r²SCAN+U single point with band energies, 4 runs (43 atoms, 96 k-points, spin-polarised): from 61 s (bands at 30 k-points) to 71 s (bands at 96 k-points) on 16 vCPUs (AMD EPYC), summing to 4.4 min.", "Together these used 20 vCPU-hours."]}}